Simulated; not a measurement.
{"formula": "WMo3Se2S6", "space_group": "P3m1", "property": "Bader charges", "method": {"name": "r²SCAN+rVV10, with Bader's analysis of the density", "program": "our DFT code", "known_error": "In our tests on over 100 crystals, our DFT code's and VASP's mean charges of an element differed by 0.01 e in the median, and by about 0.3 e at most, in perchlorates, where our DFT code's match a calculation with all the electrons."}, "notes": ["Sites are numbered by element in the order of the structure's list, and are given only where an element's atoms differ by 0.05 e or more.", "A Bader charge is not an oxidation state: in a salt it's usually smaller, and in an alloy it also counts how the atoms share the space.", "Our own script averages the atoms' charges, and gives any maximum of the density on a bond between two like atoms of a non-metal or metalloid to those atoms.", "The values leave out spin–orbit coupling."], "caution": "The crystal's structure or ground state is in some doubt; see the notes after the results.", "structure": {"cell": {"a": 3.203, "c": 25.244}, "sites": [["W", "1a", 0, 0, 0], ["Mo", "1a", 0, 0, 0.4912], ["Mo", "1b", "1/3", "2/3", 0.2458], ["Mo", "1b", "1/3", "2/3", 0.7452], ["Se", "1a", 0, 0, 0.6781], ["Se", "1a", 0, 0, 0.8123], ["S", "1a", 0, 0, 0.1846], ["S", "1a", 0, 0, 0.3071], ["S", "1b", "1/3", "2/3", 0.0615], ["S", "1b", "1/3", "2/3", 0.4299], ["S", "1b", "1/3", "2/3", 0.5524], ["S", "1b", "1/3", "2/3", 0.9385]], "relaxed_in": "r²SCAN+rVV10", "starting_structure": "a calculated one from the Alexandria database"}, "values": {"mean_charges_e": {"W": 1.47, "Mo": 1.22, "Se": -0.5, "S": -0.69}, "charges_of_unlike_sites_e": {"Mo1": 1.32, "Mo2": 1.32, "Mo3": 1.02, "S1": -0.66, "S2": -0.66, "S3": -0.73, "S4": -0.66, "S5": -0.67, "S6": -0.74}, "mean_basin_volumes_Å3": {"W": 12.9, "Mo": 12.8, "Se": 22.9, "S": 21.2}}, "ground_state": {"method": "r²SCAN+rVV10", "program": "our DFT code", "energy_above_hull_meV_per_atom": 10, "magnetic_order": "none"}, "notes_on_the_results": {"notes": ["The remaining notes are on the crystal's structure and ground state.", "At its size, the gap in r²SCAN+rVV10 is typically 20 to 40% too narrow, by our tests, and can be under half the real one."]}, "run_times": {"this_property": ["Our DFT code, r²SCAN+rVV10 single point with Bader charges (12 atoms, 225 k-points): 41 s on 4 vCPUs (AMD EPYC)."]}}